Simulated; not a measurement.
{"formula": "Pd2PtGa8", "space_group": "C2/m", "property": "relaxed structure and formation energy", "method": {"name": "r²SCAN", "program": "dft", "known_error": "On alloys and other crystals with few anions or none in our tests, it missed measured formation enthalpies by 0.05 eV per atom and volumes by 1.5% on average. Its competing phases and elements may have used any of our builds. Put on one zero, their energies agreed within 0.13 meV per atom in nine of ten, but about one magnetic run in fifty ended in another state."}, "notes": ["The values with spin–orbit coupling rest on a further run, with no atom moved. All the others leave it out.", "The hull is built from a list of measured and predicted phases of these elements, in the same method. Most of those were relaxed by a learned potential and then loosely by DFT, which in a few left the potential's cell as it was.", "In our tests the cohesive energies of 22 transition metals missed by 0.4 eV per atom on average, and a compound carries its elements' errors in proportion.", "The states at the Fermi level are averaged over about 0.1 eV.", "A label such as Ga1 counts that element's sites, in the structure's order.", "The formation energy is relative to fcc Pd (ferromagnetic in r²SCAN, unlike the real metal; the moments lower that metal by about 10 meV per Pd atom), fcc Pt and α-Ga.", "Our list of phases has no other structure of this formula, so none was compared."], "structure": {"cell": {"a": 17.327, "b": 4.069, "c": 5.301, "beta": 104.46}, "sites": [["Pd", "4i", 0.312, 0, 0.3666], ["Pt", "2a", 0, 0, 0], ["Ga", "4i", 0.1144, 0, 0.7883], ["Ga", "4i", 0.1416, 0, 0.3165], ["Ga", "4i", 0.2856, 0, 0.8604], ["Ga", "4i", 0.4727, 0, 0.6943]], "relaxed_in": "r²SCAN", "before_relaxation": {"source": "a calculated one from the Alexandria database", "space_group": "C2/m", "cell": {"a": 17.439, "b": 4.129, "c": 5.416, "beta": 105.9}, "sites": [["Pd", "4i", 0.315, 0, 0.3608], ["Pt", "2a", 0, 0, 0], ["Ga", "4i", 0.1115, 0, 0.7837], ["Ga", "4i", 0.1454, 0, 0.3182], ["Ga", "4i", 0.2854, 0, 0.8578], ["Ga", "4i", 0.4716, 0, 0.6936]]}}, "values": {"formation_energy_eV_per_atom": -0.364, "energy_above_hull_meV_per_atom": 63, "cohesive_energy_eV_per_atom": 3.69, "band_gap_eV": 0.0, "states_at_fermi_level_per_eV_per_atom": 0.22, "unenhanced_sommerfeld_coefficient_mJ_per_K2_per_mol_of_atoms": 0.52, "density_g_per_cm3": 8.86, "volume_Å3_per_atom": 16.45, "magnetic_order": "none", "formation_energy_with_spin_orbit_eV_per_atom": -0.359, "band_gap_with_spin_orbit_eV": 0.0, "states_at_fermi_level_with_spin_orbit_per_eV_per_atom": 0.22, "dimensions_of_bonding": 3, "is_polar": false, "nearest_neighbours_Å": {"Ga–Ga": 2.47, "Pt–Ga": 2.51, "Pd–Ga": 2.61}, "neighbours": {"Pd": "10 Ga at 2.61 to 2.90 Å", "Pt": "8 Ga (2 at 2.51, 4 at 2.57 and 2 at 2.60 Å) [cube]", "Ga1": "1 Pt at 2.51 Å, 2 Pd at 2.64 Å and 7 Ga at 2.66 to 3.13 Å", "Ga2": "1 Pt at 2.60 Å, 3 Pd (2 at 2.63 and 1 at 2.90 Å) and 6 Ga at 2.66 to 2.83 Å", "Ga3": "4 Pd (1 at 2.61, 2 at 2.73 and 1 at 2.77 Å) and 7 Ga at 2.68 to 3.00 Å", "Ga4": "6 Ga (1 at 2.47 and 5 at 2.83 to 3.14 Å), 2 Pt at 2.57 Å and 1 Pd at 2.89 Å"}, "shortest_distances_of_other_pairs_Å": {"Pd–Pd": 3.5}, "lowest_mixture_of_other_formulas": [{"formula": "Pd3Ga7", "space_group": "Im-3m", "share_of_atoms": 0.606, "formation_energy_eV_per_atom": -0.418, "structure_is_from": "the Materials Project"}, {"formula": "PtGa5", "space_group": "P2_1/m", "share_of_atoms": 0.242, "formation_energy_eV_per_atom": -0.323, "structure_is_from": "the Materials Project"}, {"formula": "PtGa2", "space_group": "Fm-3m", "share_of_atoms": 0.151, "formation_energy_eV_per_atom": -0.63, "structure_is_from": "the Materials Project"}], "energy_above_that_mixture_meV_per_atom": 63}, "notes_on_the_results": {"notes": ["DFT reaches this structure both by itself and after a learned potential has taken the relaxation's first steps. No distortion of lower symmetry was looked for, except any that an order of spins or orbitals brings, so the crystal may be unstable against one.", "No moments survive from a start with parallel spins."]}, "run_times": {"relaxation_and_ground_state": ["The learned potential PET-MAD, first guess at the structure, which DFT may not use (11 atoms): 12 s on 4 vCPUs (Intel Xeon).", "r²SCAN single point, 3 runs (11 atoms): from 14 s (64 k-points, spin-polarised) to 32 s (200 k-points, light settings) on 4 vCPUs, summing to 63 s.", "r²SCAN single point, 2 runs (11 atoms): 9 s (200 k-points, spin-polarised, light settings) and 14 s (480 k-points) on 16 vCPUs.", "r²SCAN relaxation, 3 runs (11 atoms): from 9 s (80 k-points, 5 steps) to 34 s (480 k-points, 5 steps) on 16 vCPUs, summing to 62 s.", "r²SCAN single point with band energies (11 atoms, 240 k-points, bands at 341 k-points): 16 s on 16 vCPUs (AMD EPYC).", "r²SCAN single point with density of states (11 atoms, 120 k-points, 960-point k-mesh for the density of states): 13 s on 16 vCPUs (AMD EPYC).", "r²SCAN+SOC single point with density of states (11 atoms, 120 k-points, 960-point k-mesh for the density of states): 33 s on 16 vCPUs (AMD EPYC).", "Together these used 44 vCPU-minutes."]}}